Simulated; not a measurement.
{"what": "The passage of one Ca atom through monolayer h-BN with a Stone–Wales defect.", "series": ["Metals through monolayer h-BN with a Stone–Wales defect (the metal changes)", "Ca through openings in monolayer h-BN (the opening changes)", "Ca through sheets with a Stone–Wales defect (the sheet changes)"], "method": "Plane-wave PAW DFT in our DFT code, with a smooth cutoff about 510 eV, Gaussian smearing of 0.01 eV, a dipole correction and a search for lower electronic states at each minimum and top. Structures, and every value that names no other method, are from r²SCAN+rVV10 on Γ alone, at its own lattice constant. The values of HSE06+rVV10, rev-vdW-DF2, RPBE are single points at those structures, and not their own minima or saddles. HSE06's rVV10 has our DFT code's own fitted damping. RPBE has no dispersion. The periodic cell is neutral, with one guest, and the sheet free-standing, with no substrate, metal film or field. Energies are static, with no zero-point or thermal terms, and with collinear spin and no spin–orbit coupling.", "search": "The learned potential PET-MAD-S 1.6 proposed the structures: it dropped the atom on up to ten spots of each face (or of one, where they're alike) and put it at 16 random places in the sheet, all within 2.5 Å of the defect's middle, and relaxed 14 ways through, of which 1 had its minima relaxed in DFT. The minima and tops given here were then relaxed in r²SCAN+rVV10, with every atom free and the cell fixed, the tops by a climbing elastic band. The atom was also dropped into the widest channel in r²SCAN+rVV10 itself. The path is the lowest over all those hops, which may be joined through copies by symmetry. Hops that looked far lower than the highest weren't climbed. No path was tried on which the atom stays behind in place of one of the sheet's, so a lower route may exist.", "lab_check": "The barriers are unchecked, as we found no measured one for a metal's passage through a known opening. Against related measurements, mostly on supported sheets or bulk crystals, r²SCAN+rVV10 missed two of our marks. Taking a top under the free atom's energy plus 0.3 eV as passable, it gave 4 of 5 reported outcomes (3 of them inferred with DFT's help), but not the only one that was blocked, Au at bilayer silica. For K on graphene it gave a binding 46% (0.46 eV) stronger, and a height just over 7% lower, than those on graphite, against marks of 25% and 7%. It met our marks on 6 bond lengths in graphene's holes (1.2% off on average; 4 are EXAFS fits of N-doped carbon powders) and on adatoms' sites and magnetism (5 of 6 right, but not Co's site).", "known_errors": "The search can miss a lower path or minimum. A second one, with other random starts and twice the effort, moved 5 of 58 random cases' barriers by over 0.1 eV: one down by 0.4 eV (53%), and four up by 8 to 14%. Another learned potential led DFT to a barrier over 0.1 eV lower in 2 of 27 (by 4 to 5%), and to such a deeper minimum in 1 of 28 (by 7% of its binding). Cells about twice as large moved 10 barriers by 0.05 eV on average (1.5% of their mean, but 45% of the smallest), and their binding energies by up to 7%, though the cases that depend most on the k-mesh weren't among them. In 4 cases VASP, on the same structures, differed by up to 0.02 eV in the barrier (at most 8%) and up to 0.13 eV in the binding energy (29% of that one).", "definitions": "A minimum counts if the guest has pulled none of the sheet's atoms from its place and lies within 3.3 Å of the defect's axis, or else only where no other was found. A landing is the lowest such one that an atom dropped from that side relaxed into, which can lie within the sheet, or at which the proposed paths stopped at over 0.5 Å from the middle on that side, if the way from there has the same top. A barrier is the path's top over that landing, so it leaves out the energy to get away again afterwards. The binding energy is the free atom's and the empty sheet's, less that of the deepest minimum that counts, which needn't lie on the path. A height is over the sheet's middle plane, as that lies about the atom. The solid metal is fcc Ca.", "empty_sheet": {"cell": "B36N36", "unstrained_lattice_constant_A": 2.499, "faces_are_alike": false, "widest_straight_channel_radius_to_the_nuclei_A": 1.52, "buckling_A": 1.64, "cell_moment_muB": {"r²SCAN+rVV10": 0.0, "HSE06+rVV10": 0.0, "rev-vdW-DF2": 0.0, "RPBE": 0.0}, "highest_filled_and_lowest_empty_level_from_the_upper_vacuum_eV": {"r²SCAN+rVV10": [-5.66, -1.74], "HSE06+rVV10": [-6.22, -1.52]}, "about": "This is the lowest form that was found from starts near the plain cut. One whose atoms have hopped to other sites could be lower.", "largest_move_as_the_opening_relaxed_A": 0.89}, "free_atom_moment_muB": {"r²SCAN+rVV10": 0.0, "HSE06+rVV10": 0.0, "rev-vdW-DF2": 0.0, "RPBE": 0.0}, "outcome": "In the atom's deepest minimum the rotated bond has turned back, so the defect is gone, which gains the sheet alone 7.2 eV in r²SCAN+rVV10. The lowest path that was found goes by way of that healed sheet, so its top is no barrier for passing through the defect, and neither that nor a binding energy is given.", "landing_from_above": {"height_A": 2.18, "nearest_neighbours_A": {"N": [2.5, 2.64], "B": [2.5, 2.7]}, "guest_hirshfeld_moment_muB": 0.59, "guest_bader_charge_e": 0.81, "largest_move_of_a_sheet_atom_A": 0.22, "cell_moment_muB": {"r²SCAN+rVV10": 0.0, "HSE06+rVV10": 0.0, "rev-vdW-DF2": 0.0, "RPBE": 0.0}, "highest_filled_and_lowest_empty_level_from_the_upper_vacuum_eV": {"r²SCAN+rVV10": [-3.3, -2.45], "HSE06+rVV10": [-3.47, -2.25]}}, "landing_from_below": {"height_A": -2.42, "nearest_neighbours_A": {"N": [2.46, 2.59], "B": [2.69]}, "guest_hirshfeld_moment_muB": 0.39, "guest_bader_charge_e": 0.69, "largest_move_of_a_sheet_atom_A": 0.26, "cell_moment_muB": {"r²SCAN+rVV10": 0.0, "HSE06+rVV10": 0.0, "rev-vdW-DF2": 0.0, "RPBE": 0.0}, "highest_filled_and_lowest_empty_level_from_the_upper_vacuum_eV": {"r²SCAN+rVV10": [-3.25, -2.02], "HSE06+rVV10": [-3.42, -2.06]}}, "deepest_minimum": {"height_A": 3.55, "nearest_neighbours_A": {"N": [3.54], "B": [3.82, 3.83, 3.85]}, "guest_hirshfeld_moment_muB": 0.0, "guest_bader_charge_e": 0.14, "sheet_bonds_opened": ["B–B from 1.69 to 2.50 Å", "N–N from 1.45 to 2.50 Å"], "sheet_bonds_made": ["B–N from 2.47 to 1.44 Å", "B–N from 2.64 to 1.44 Å"], "largest_move_of_a_sheet_atom_A": 1.05, "cell_moment_muB": {"r²SCAN+rVV10": 0.0, "HSE06+rVV10": 0.0, "rev-vdW-DF2": 0.0, "RPBE": 0.0}, "highest_filled_and_lowest_empty_level_from_the_upper_vacuum_eV": {"r²SCAN+rVV10": [-3.72, -1.71], "HSE06+rVV10": [-3.86, -1.43]}}, "top_of_the_path": {"height_A": -2.17, "nearest_neighbours_A": {"N": [2.44, 2.6], "B": [2.49]}, "guest_hirshfeld_moment_muB": 0.53, "guest_bader_charge_e": 0.84, "largest_move_of_a_sheet_atom_A": 0.7, "cell_moment_muB": {"r²SCAN+rVV10": 0.0, "HSE06+rVV10": 0.0, "rev-vdW-DF2": 0.0, "RPBE": 0.0}, "highest_filled_and_lowest_empty_level_from_the_upper_vacuum_eV": {"r²SCAN+rVV10": [-3.29, -2.4], "HSE06+rVV10": [-3.42, -2.16]}, "energy_of_bending_the_sheet_alone_eV": 0.92}, "path": {"about": "From above to below, in r²SCAN+rVV10. Energies count from the landing from above, and the images' include the smearing's entropy.", "steps": [{"minimum_eV": 0.0, "height_A": 2.18, "nearest_neighbours_A": {"N": [2.5, 2.64], "B": [2.5, 2.7]}}, {"hop": "climbed", "top_eV": 0.17, "images_height_A": [2.18, 2.29, 2.28, 2.28, 2.07, 1.92, 1.93, 1.94, 1.94], "images_eV": [0.0, 0.0, 0.04, 0.17, -1.56, -2.63, -2.8, -2.92, -2.93], "images_cell_moment_muB": [0.0, 2.0, 2.0, 2.0, 0.0, 0.0, 0.0, 0.0, 0.0]}, {"minimum_eV": -2.93, "height_A": 1.94, "nearest_neighbours_A": {"N": [2.13, 2.16, 2.43], "B": [2.52]}}, {"hop": "not climbed, as it looked far lower than the highest"}, {"minimum_eV": -6.76, "height_A": 3.55, "nearest_neighbours_A": {"N": [3.54], "B": [3.82, 3.83, 3.85]}}, {"hop": "climbed", "top_eV": -6.76, "images_height_A": [3.55, 3.55, 3.59, 3.64, 3.65, 3.67, 3.61, 3.58, 3.56], "images_eV": [-6.76, -6.76, -6.76, -6.76, -6.76, -6.76, -6.76, -6.76, -6.76], "images_cell_moment_muB": [0, 0, 0, 0, 0, 0, 0, 0, 0]}, {"minimum_eV": -6.76, "height_A": 3.56, "nearest_neighbours_A": {"N": [3.56], "B": [3.81, 3.86, 3.87]}}, {"hop": "not climbed, as it looked far lower than the highest"}, {"minimum_eV": -2.01, "height_A": 1.8, "nearest_neighbours_A": {"N": [2.11, 2.19]}}, {"hop": "climbed", "top_eV": -0.25, "images_height_A": [1.8, 1.4, -0.18, -1.64, -1.85, -1.87, -2.48, -3.44, -3.55], "images_eV": [-2.01, -1.76, -0.25, -2.17, -2.69, -2.87, -6.34, -6.76, -6.76], "images_cell_moment_muB": [0, 0, 0, 0, 0, 0, 0, 0, 0]}, {"minimum_eV": -6.76, "height_A": -3.55, "nearest_neighbours_A": {"N": [3.55], "B": [3.82, 3.83, 3.87]}}, {"hop": "climbed", "top_eV": 0.33, "images_height_A": [-3.55, -3.5, -2.85, -2.37, -2.11, -2.06, -2.17, -2.39, -2.47], "images_eV": [-6.76, -6.76, -6.65, -2.85, -1.98, -1.7, 0.33, 0.03, 0.05], "images_cell_moment_muB": [0.0, 0.0, 0.0, 0.0, 0.0, 0.0, 0.0, 0.0, 0.0]}, {"minimum_eV": 0.05, "height_A": -2.47, "nearest_neighbours_A": {"N": [2.71, 2.8], "B": [2.73, 2.77, 2.89]}}, {"hop": "climbed", "top_eV": 0.09, "images_height_A": [-2.47, -2.5, -2.47, -2.38, -2.42], "images_eV": [0.05, 0.08, 0.09, 0.05, 0.03], "images_cell_moment_muB": [0.0, 0.0, 0.0, 0.0, 0.0]}, {"minimum_eV": 0.03, "height_A": -2.42, "nearest_neighbours_A": {"N": [2.46, 2.59], "B": [2.69]}}], "crosses_this_far_from_the_axis_A": 0.5}, "structures": {"about": "Cartesian positions in Å, from r²SCAN+rVV10, of the guest and of 24 of the sheet's atoms about its way.", "cell": [[14.996, 0.0, 0.0], [-7.498, 12.987, 0.0], [0.0, 0.0, 14.0]], "empty": ["B -0.38 -0.44 -0.41", "N 0.29 0.62 0.12", "B -1.72 2.45 0.18", "N -0.36 1.90 0.38", "N -1.79 3.93 0.28", "B 0.43 -1.92 -0.59", "N 1.75 -2.51 -0.36", "B 1.76 0.66 0.34", "N 2.94 -0.26 0.14", "B 0.75 2.72 0.72", "N 1.98 1.99 0.79", "B -0.60 4.75 0.47", "N 0.67 4.13 0.76", "B 2.96 -1.73 -0.09", "B 4.28 0.40 0.23", "B 3.22 2.64 0.67", "N -4.33 -0.40 -0.32", "N -3.21 -2.63 -0.62", "B -3.01 0.27 -0.32", "N -1.82 -0.55 -0.58", "B -4.26 2.45 -0.03", "N -2.97 1.72 -0.06", "B -1.95 -1.98 -0.74", "N -0.71 -2.74 -0.86"], "landing_from_above": ["Ca -0.63 -1.29 1.70", "B -0.30 -0.39 -0.61", "N 0.27 0.56 0.29", "B -1.72 2.44 0.23", "N -0.37 1.87 0.47", "N -1.79 3.92 0.30", "B 0.45 -1.86 -0.70", "N 1.76 -2.49 -0.36", "B 1.77 0.64 0.42", "N 2.94 -0.26 0.19", "B 0.74 2.72 0.73", "N 1.98 1.99 0.79", "B -0.60 4.74 0.46", "N 0.67 4.12 0.73", "B 2.97 -1.73 -0.07", "B 4.29 0.40 0.25", "B 3.22 2.64 0.65", "N -4.33 -0.41 -0.32", "N -3.22 -2.63 -0.66", "B -3.01 0.27 -0.30", "N -1.81 -0.55 -0.54", "B -4.26 2.45 -0.01", "N -2.97 1.71 -0.03", "B -1.97 -1.98 -0.73", "N -0.72 -2.71 -0.76"], "landing_from_below": ["Ca 0.65 1.61 -2.11", "B -0.35 -0.42 -0.67", "N 0.30 0.59 0.09", "B -1.73 2.45 0.11", "N -0.33 1.89 0.27", "N -1.79 3.93 0.24", "B 0.44 -1.90 -0.73", "N 1.76 -2.50 -0.44", "B 1.76 0.63 0.36", "N 2.94 -0.27 0.12", "B 0.75 2.73 0.68", "N 1.97 1.98 0.73", "B -0.61 4.75 0.47", "N 0.66 4.12 0.77", "B 2.96 -1.74 -0.14", "B 4.29 0.40 0.22", "B 3.23 2.64 0.66", "N -4.33 -0.41 -0.33", "N -3.21 -2.64 -0.58", "B -3.01 0.25 -0.37", "N -1.84 -0.55 -0.65", "B -4.26 2.45 -0.06", "N -2.97 1.71 -0.12", "B -1.96 -1.98 -0.75", "N -0.73 -2.74 -0.87"], "deepest_minimum": ["Ca -1.91 -0.39 3.53", "B -0.62 0.36 -0.02", "N 0.62 -0.36 -0.02", "B -1.87 2.53 -0.01", "N -0.62 1.80 -0.02", "N -1.87 3.97 0.00", "B 0.63 -1.80 -0.01", "N 1.87 -2.53 0.00", "B 1.88 0.36 -0.01", "N 3.12 -0.36 0.00", "B 0.63 2.53 -0.01", "N 1.87 1.80 0.00", "B -0.62 4.69 0.00", "N 0.62 3.97 0.00", "B 3.12 -1.80 0.00", "B 4.37 0.36 0.01", "B 3.12 2.53 0.00", "N -4.37 -0.36 -0.02", "N -3.12 -2.53 -0.02", "B -3.13 0.36 -0.02", "N -1.87 -0.36 -0.02", "B -4.38 2.53 -0.01", "N -3.12 1.80 -0.02", "B -1.87 -1.81 -0.02", "N -0.62 -2.53 -0.02"], "top_of_the_path": ["Ca -0.40 1.07 -1.84", "B -0.32 -0.56 0.04", "N 0.29 0.42 0.79", "B -1.77 2.49 0.37", "N -0.42 1.91 0.45", "N -1.83 3.96 0.38", "B 0.46 -1.91 -0.45", "N 1.78 -2.52 -0.25", "B 1.77 0.59 0.61", "N 2.96 -0.30 0.37", "B 0.74 2.72 0.57", "N 1.97 2.00 0.63", "B -0.61 4.76 0.39", "N 0.68 4.12 0.51", "B 2.98 -1.76 0.08", "B 4.29 0.39 0.32", "B 3.21 2.64 0.45", "N -4.32 -0.40 -0.18", "N -3.19 -2.60 -0.64", "B -3.01 0.26 -0.08", "N -1.79 -0.53 -0.33", "B -4.29 2.47 0.10", "N -3.00 1.72 0.15", "B -1.93 -1.95 -0.67", "N -0.70 -2.69 -0.85"]}, "run_times": ["relaxation with r²SCAN+rVV10 in our DFT code (2 atoms): 4 s on 8 vCPUs (AMD EPYC).", "starting structures, relaxed by the learned potential PET-MAD-S 1.6 (72 atoms): 128 s on 4 vCPUs (AMD EPYC).", "r²SCAN+rVV10 relaxations in our DFT code, with searches for lower electronic states, 18 runs (72 to 73 atoms): 30 to 440 s each on 16 vCPUs (AMD EPYC, Intel Xeon).", "a search for resting places and paths, by the learned potential PET-MAD-S 1.6 (73 atoms): 1,841 s on 8 vCPUs (Intel Xeon).", "r²SCAN+rVV10 climbing elastic band in our DFT code, with a search for lower electronic states at its top, 5 runs (73 atoms): 356 to 3,014 s each on 16 vCPUs (AMD EPYC, AMD EPYC 9755, Intel Xeon).", "single points in our DFT code, with searches for lower electronic states, by r²SCAN+rVV10, rev-vdW-DF2, RPBE, 6 runs (1 to 73 atoms): 46 to 276 s each on 16 vCPUs (AMD EPYC, AMD EPYC 9755, Intel Xeon, Intel Xeon 6975P-C).", "HSE06+rVV10 single point in our DFT code, started from r²SCAN+rVV10's, with searches for lower electronic states, 4 runs (73 atoms): 19 to 42 s each on one H100.", "single points in our DFT code, with searches for lower electronic states, by r²SCAN+rVV10 (72 atoms): 26 s on 16 vCPUs (AMD EPYC 9755).", "HSE06+rVV10 single point in our DFT code, started from r²SCAN+rVV10's, with searches for lower electronic states, 2 runs (1 to 72 atoms): 19 to 23 s each on one H200.", "r²SCAN+rVV10 relaxation of the solid metal in our DFT code (1 atoms): 44 s on 8 vCPUs (AMD EPYC)."]}